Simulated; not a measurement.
{"formula": "CaNi2SiP", "space_group": "I4mm", "property": "orbital make-up of the electronic states", "method": {"name": "r²SCAN, with Löwdin's projections of the states", "program": "our DFT code", "known_error": "In our tests on 61 crystals, our DFT code and VASP agreed within 0.05 eV on a centre and 1 point on a share nine times in ten, but another choice of orbitals often changes a share by 10 to 60% of itself, and typically moves a centre by 0.1 eV, or by 0.3 for an early metal's d and 0.7 for a metal's p."}, "notes": ["Our DFT code projects the states on free atoms' orbitals, made orthogonal by Löwdin's method, and our own script averages over energy, so counts and shares are approximate.", "A shell's centre is the mean energy of the middle 80% of its filled states, over all its element's atoms, and its marks are the means around their 10% and 90% points. Its count includes its share of the bonds, so a formally empty shell has one too.", "Energies are from the Fermi level, and states are counted down to −12 eV, or −17 for Si 3p and P 3p. A shell may have gaps between its marks, so its centre is a mean and needn't be a level. Weight in a distant band can pull a mark far out, and the centre too.", "Densities of states are of both spins, and are converged to about 5%, except beside narrow peaks and in dips. Those at the Fermi level are averaged over about 0.1 eV, so beside a steep edge they take in its tail.", "The rest of the states lies in shells that aren't named, such as most elements' outer s, or in no orbital, as between the atoms. Most metals' empty p shells aren't projected on, so their neighbours' counts and shares take in part of that weight.", "The empty d shell of Ca is projected on for the shares, and not for the counts.", "The d shell of Ca is wide enough to take in part of the neighbours' states, so its weight at the Fermi level can be too high."], "values": {"filled_shells": {"Ni 3d": {"electrons_per_atom": 8.9, "centre_eV": -2.3, "lower_mark_eV": -4.0, "upper_mark_eV": -0.8}, "Si 3p": {"electrons_per_atom": 3.2, "centre_eV": -3.71, "lower_mark_eV": -6.9, "upper_mark_eV": -0.9}, "P 3p": {"electrons_per_atom": 4.1, "centre_eV": -4.46, "lower_mark_eV": -6.8, "upper_mark_eV": -1.2}}, "states_at_the_fermi_level_per_eV_per_atom": 0.57, "mean_states_per_eV_per_atom_in_ranges_from_the_fermi_level": {"−1.5 to 0 eV": 0.69, "−0.3 to 0 eV": 0.67, "0 to 0.3 eV": 0.45, "0 to 1.5 eV": 0.31}, "shares_at_the_fermi_level_percent": {"Ni 3d": 52, "Si 3p": 13, "P 3p": 13, "Ca 3d": 12, "the rest": 10}, "states_at_the_fermi_level_per_eV_per_atom_of_its_element": {"Ca 3d": 0.35, "Ni 3d": 0.75, "Si 3p": 0.37, "P 3p": 0.36}}, "structure": {"cell": {"a": 3.922, "c": 9.458}, "sites": [["Ca", "2a", 0, 0, 0], ["Ni", "4b", 0, 0.5, 0.2458], ["Si", "2a", 0, 0, 0.3708], ["P", "2a", 0, 0, 0.6242]], "relaxed_in": "r²SCAN", "starting_structure": "a calculated one from the Open Quantum Materials Database"}, "ground_state": {"method": "r²SCAN", "program": "our DFT code", "energy_above_hull_meV_per_atom": 25, "magnetic_order": "none"}, "notes_on_the_results": {"notes": ["Within 1.5 eV of the Fermi level the density of states, per eV and atom and averaged over about 0.1 eV, is highest (0.89) at −1.30 eV. Within 1.5 eV of the Fermi level it is lowest (0.19) at the upper end of that range."]}, "run_times": {"this_property": ["Our DFT code, r²SCAN single point with density of states, 2 runs (5 atoms, 10×10×10 k-mesh, 18×18×18 k-mesh for the density of states): 42 to 44 s each on 4 vCPUs (AMD EPYC).", "Of these, the runs added for the analysis of the shells (methods run: r²SCAN) used 2.8 vCPU-minutes.", "Of these, the runs added for the analysis of the Fermi level (methods run: r²SCAN) used 2.9 vCPU-minutes.", "A calculation may also rest on runs that weren't added for it."]}}